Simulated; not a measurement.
{"fragment": "SiClOH", "formula": "SiHOCl", "face": "tetragonal WSi₂(112)", "about": "Part of a network of reactions for the thermal atomic layer deposition of WSi2 on itself. The slab was cut from the crystal at rev-vdW-DF2's lattice (a = 3.226, c = 7.858 Å), and is 8.4 Å thick, with its lowest 57% of atoms held and Si outermost. In rev-vdW-DF2 it had the lowest surface energy of 19 endings of 9 low-index faces that aren't polar, each in its smallest cell, at chemical potentials midway between those of the film's equilibria with its two neighbouring solids. In rev-vdW-DF2's tests of this slab with Cl, CO and an adatom, a finer k-mesh than the energies' moved an energy of adsorption by up to 0.005 eV (0.3%), a wider cell (where the site was the same) by 0.04 eV (2.4%), and more held layers by 0.09 eV (5.5%), where the percentages are of those energies' mean size. Its outer atoms shift off their symmetric places, in patterns that lie within 0.02 eV a cell of one another. The film is taken to be this form of the crystal, though it may grow in another, or be amorphous.", "method": "Plane-wave PAW DFT. rev-vdW-DF2 made the structures and vibrations, from starts that learned potentials proposed, and r²SCAN+rVV10, optB88-vdW and RPBE are single points on those structures. optB88-vdW is close kin to rev-vdW-DF2, so their agreement shows little, and RPBE has no dispersion, so it binds large fragments too weakly. A star marks what is adsorbed. Each fragment is alone in its cell on a clean face, where a film that grows is crowded and rough. Energies are electronic, with no zero-point energy unless they say so. The slab is W24Si60, with its lowest 48 atoms held, in a cell of 1.24 nm² by 25 Å, with a dipole correction. Its k-mesh is 2×2 shifted for structures and 3×3 for energies, which are extrapolated from a Gaussian smearing of 0.2 eV. Each energy had a search for lower electronic states. rev-vdW-DF2's also tested for a magnet, and the other methods have spin only where it found one. Free molecules and solids were relaxed in rev-vdW-DF2 too, in cells and meshes of their own, and each method has one cutoff for them and the slab. Atoms count as bonded within 1.22 times the sum of their covalent radii plus 0.1 Å, and hollows of different stacking aren't told apart. Wavenumbers are with the slab held still, so by the reduced mass the stretch of a bond to one of its atoms is too low, by up to about half where that atom is much the lighter.", "search": "The learned potential PET-MAD relaxed 112 starts, which were made by docking it at random sites. It then tried 64 changes to the lowest. Another learned potential relaxed 144 more starts. DFT relaxed 5 of the proposed structures.", "known_errors": ["Against 9 binding energies of H, O and small molecules on Ru, Rh and Ir, derived from measurements, the mean absolute error was 0.33 eV (29% of the mean size) in rev-vdW-DF2, 0.49 (43%) in r²SCAN+rVV10, 0.33 (29%) in optB88-vdW and 0.29 (25%) in RPBE. In rev-vdW-DF2, all of them were too strong. RPBE's error is mostly that of NH₃ and two alkanes, which it binds too weakly or not at all. In rev-vdW-DF2, 7 differences between them of over 0.2 eV (0.61 on average) were 25% off, and 100% had the right sign. So rev-vdW-DF2 missed our pass mark (0.2 eV and 25%, with differences under 50% off and 85% right in sign). Trends between faces are barely tested. No measured case had a halogen, a precursor or a large ligand, or was on Mo or a compound.", "A random 75 early fragments were searched again, about three times as hard and from another seed. In rev-vdW-DF2 that found a state over 0.1 eV lower (3% of a mean formation energy) in 6 of them, by at most 0.8 eV. The larger ones among them had had about 50 to 65 starts on PET-MAD, where later ones have 112."], "first_starts_that_became_something_else_on_PET-MAD": {"OH* + SiCl*": 9, "SiOH* + Cl*": 6, "OH* + Cl* + Si*": 1}, "formation_energy_eV": {"reaction": "H2O(g) + SiH4(g) + HCl(g) → SiClOH* + 3 H2(g)", "rev-vdW-DF2": -2.34, "r²SCAN+rVV10": -2.5, "optB88-vdW": -2.37, "RPBE": -1.52, "range": "0.98 eV, 45% of their mean size (0.16 eV without RPBE)", "signs": "agree"}, "in_rev-vdW-DF2": {"bonded": "Si to 1 Si and 1 W", "bonds_to_the_slab_Å": {"Si3–Si(s)": [2.29], "Si3–W(s)": [2.52]}, "own_bonds_Å": {"O1–H2": 0.97, "O1–Si3": 1.66, "Si3–Cl4": 2.11}, "bader_charge_e": -0.0, "bader_charges_e": {"O1": -1.38, "H2": 0.57, "Si3": 1.56, "Cl4": -0.76}, "work_function_eV": {"clean": 4.63, "with_it": 4.51}, "d_band_centre_of_the_bonded_atoms_when_clean_eV": -0.31, "largest_move_of_a_slab_atom_Å": 0.3, "wavenumbers_cm-1": "37 74 123 130 188 260 292 323 483 798 875 3696", "poses_and_their_eV_above_it_on_the_structures_mesh": [["Si to 1 Si and 1 W", 0.0], ["Si to 1 Si and 1 W", 0.05], ["Si to 2 Si", 0.13], ["Si to 2 Si", 0.16]], "structure_Å": "O1 0.00 0.00 2.20; H2 -0.11 -0.18 3.14; Si3 0.85 -1.12 1.32; Cl4 2.26 -1.93 2.66; W(s) 1.26 -0.80 -1.14; Si(s) -0.29 -2.74 0.16"}, "run_times": ["a search for a fragment's poses with the learned potential PET-MAD (88 atoms): 496 s on 16 vCPUs (AMD EPYC).", "relaxations with a learned potential, and not DFT (88 atoms): 22 s on one shared H100.", "rev-vdW-DF2 relaxation of a slab, 6 runs (84 to 88 atoms): 26 to 150 s each on 16 vCPUs (AMD EPYC).", "rev-vdW-DF2 single point on a slab, with a search for lower electronic states, 3 runs (84 to 88 atoms): 16 to 276 s each on 16 vCPUs (AMD EPYC).", "r²SCAN+rVV10 single point on a slab, with a search for lower electronic states, 2 runs (84 to 88 atoms): 82 to 137 s each on 16 vCPUs (AMD EPYC).", "optB88-vdW single point on a slab, with a search for lower electronic states, 2 runs (84 to 88 atoms): 29 to 47 s each on 16 vCPUs (AMD EPYC).", "RPBE single point on a slab, with a search for lower electronic states, 2 runs (84 to 88 atoms): 19 to 40 s each on 16 vCPUs (AMD EPYC).", "rev-vdW-DF2 force constants of an adsorbate by finite differences in the DFT code (88 atoms): 303 s on 16 vCPUs (AMD EPYC)."]}